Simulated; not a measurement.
{"subject": "Diffusion of one Co adatom on Cu(111) with Si in a quarter of its top layer", "series": ["Adatoms on Cu(111) with Si in a quarter of its top layer, in which the adatom changes", "Co adatoms on Cu(111), with a solute in a quarter of its top layer, in which the solute changes"], "substrate": "The cell has Cu₆₀Si₄ and one adatom, in 10.07 × 10.07 Å at 60°, and is 21.7 Å high. It was cut from the fcc crystal (a = 3.561 Å in r²SCAN+rVV10), with close-packed rows along x, and its lowest 32 atoms are held. The added element's arrangement is a chosen model, p(2×2), and wasn't compared with others, such as mixed, clustered or misfitted ones. The clean slab was relaxed in each semilocal method, also from one random shake, which found nothing lower by over 0.02 eV. No other reconstruction was tried, whatever the real face does.", "method": {"r²SCAN+rVV10": "Plane-wave PAW in the DFT code, with a cutoff of 510 eV (the middle of a smooth one), 3 × 3 k-points centred on Γ, Gaussian smearing of 0.15 eV extrapolated to zero, and a dipole correction. Spin is collinear, with a free moment. Each site and saddle is converged to 0.03 eV/Å on DFT's own forces, and each saddle's DFT curvature along its path is negative or nearly zero, unless a doubt says otherwise. Forces had an SCF tolerance of 1e-6 eV an atom, which is looser than the default. Each energy had the default, and the program's search for lower electronic states.", "PBEsol": "Converged in the same way at its own lattice constant (+0.1%), with a cutoff of 420 eV. r²SCAN+rVV10's points didn't give its barriers, so it had a search of its own, from those paths.", "RPBE": "Converged in the same way at its own lattice constant (+3.2%), with a cutoff of 420 eV. r²SCAN+rVV10's points didn't give its barriers, so it had a search of its own, from those paths.", "search": "The learned potential PET-OMat-S v1.0.0, corrected to this case's 17 r²SCAN+rVV10 points, proposed the structures. From 10 unlike places it found 3 sites and traced 5 paths between sites, and 3 exchanges with one surface atom, of which DFT followed the lowest if it came within about 0.6 eV of the hops. Every energy here is DFT's, but which sites a saddle joins, and the stability of each point in other directions, rest on that corrected potential. An exchange that DFT didn't follow can still end far below the adatom's lowest site.", "left_out": "The energies have no zero-point or thermal part, and no spin–orbit coupling. The cell is neutral, and the surface has no defects but those named."}, "known_errors": ["No measurement on a strained, capped, alloyed or partly covered metal was compared. Against 87 measured barriers on flat faces, mostly of metals, r²SCAN+rVV10's median error is 26% (0.08 eV), more often too high than too low, which misses our mark of 20%. Between cases that share an adatom or a substrate and differ by over 0.1 eV, it has the right order in 169 of 186 pairs, with a mean error of 47% of the mean difference. The measurements have errors too, and those of different laboratories sometimes differ severalfold. On the 67 that all three have, the median errors are 25% in r²SCAN+rVV10, 26% in PBEsol and 19% in RPBE.", "Against 26 measured adsorption energies of metal atoms, nearly all on metals, r²SCAN+rVV10's median error is 26% (0.53 eV; always guessing the measured median gives 15%), and it binds too strongly in 21. That misses our mark of 10%.", "A harder search from other starts, begun on another potential, was made for 24 random cases of this sort. It changed none of 31 barriers by over 0.03 eV, and 2 more had a value in only one of the searches. Rearranged structures are only met by chance, and it met one over 0.1 eV below the usual search's lowest in 1 of those cases. In one its lowest site was 1.6 eV (20%) higher.", "In 15 random cases on flat metals, two more layers with a finer k-mesh and more vacuum changed barriers by a mean of 0.01 eV (2% of their mean size) and at most 0.03 eV, and adsorption energies by a mean of 0.04 eV (1% or less of their mean size) and at most 0.14 eV. In 1 case the larger cell gave no barrier. In one more the two cells' lowest sites were unlike structures, 2.8 eV apart.", "In 11 random cases on flat metals, a wider cell changed barriers by a mean of 0.01 eV (3% of their mean size) and at most 0.07 eV, and adsorption energies by a mean of 0.04 eV (1% of their mean size) and at most 0.11 eV. In one more the two cells' lowest sites were unlike structures, 1.1 eV apart."], "meanings": "An adsorption energy is from the clean slab and the free atom, and is negative where the atom binds. A barrier for hopping is the highest saddle on the lowest route that was found from the adatom's lowest site to a copy of it, less that site's energy. A structure counts as rearranged, and not as a site, if an atom of the slab has left its place, or if the adatom lies over 2 Å below where it would touch the slab from above (by covalent radii). In an exchange the adatom takes a surface atom's place, and that atom becomes the adatom. Its barrier also counts from the lowest site.", "energies_eV": {"barrier for hopping, in the easiest direction": {"r²SCAN+rVV10": 0.29, "PBEsol": 0.668, "RPBE": 0.54}, "barrier for exchange with a surface atom": {"PBEsol": 0.969, "RPBE": 0.733}, "adsorption energy": {"r²SCAN+rVV10": -3.148, "PBEsol": -3.754, "RPBE": -2.697}}, "agreement_between_methods": ["The barrier for hopping spans 0.378 eV among these 3 methods, or 76% of their mean size.", "The adsorption energy spans 1.057 eV among these 3 methods, or 33% of their mean size.", "Of the easiest hop and exchange, the easiest hop is lower in PBEsol and RPBE.", "They agree on the sign of each energy that more than one of them gives."], "rates_per_second": {"about": "At 25, 100, 250 and 400 °C, for crossing one copy of that saddle from the site that its barrier counts from, by transition-state theory with no tunnelling or recrossing. Every method takes r²SCAN+rVV10's prefactors, which treat the adatom alone, on a held slab, as a quantum harmonic oscillator. The prefactors haven't been checked against measurements, and an error of 0.1 eV in a barrier changes a rate 49-fold at 25 °C and 5.6-fold at 400 °C.", "hopping, in the easiest direction": {"prefactor": "3.0e12, 3.0e12, 3.0e12, 3.0e12 (from vibrations of 2.7, 4.0 and 6.1 THz at the site, and 3.7 and 6.0 THz across the saddle)", "r²SCAN+rVV10": "3.8e7, 3.6e8, 4.8e9, 2.0e10", "PBEsol": "1.5e1, 2.8e3, 1.1e6, 3.0e7", "RPBE": "2.2e3, 1.5e5, 1.9e7, 2.7e8", "fastest_over_slowest": "2.5e6, 1.3e5, 4.4e3, 6.8e2"}, "exchange with a surface atom": {"prefactor": "3.0e12, 3.0e12, 3.0e12, 3.0e12 (assumed to be that for hopping in the easiest direction, so these rates may be tenfold off or more)", "PBEsol": "1.3e-4, 2.4e-1, 1.4e3, 1.7e5", "RPBE": "1.2e0, 3.8e2, 2.6e5, 9.7e6", "fastest_over_slowest": "9.8e3, 1.5e3, 1.9e2, 58"}}, "routes_in_r²SCAN+rVV10": {"barrier for hopping, in the easiest direction": "Routes of this height span the whole plane. On the corrected potential one of them has 3 moves, of 1.7, 1.7 and 2.1 Å, and advances by (-2.5, -4.4) Å."}, "sites_and_saddles_in_r²SCAN+rVV10": {"lowest site": {"place": "0.2 Å from an fcc hollow (above no atom of the second layer)", "nearest_neighbours_A": "1 Si at 2.23, 1 Cu at 2.38, 1 Cu at 2.39", "height_over_the_clean_slab's_outermost_atom_A": 1.68, "most_displaced_atom_of_the_slab": "Si, by 0.17 Å", "adatom's_Bader_charge_e": 0.04, "adatom's_Hirshfeld_moment_muB": 1.99, "cell's_moment_muB": 1.86, "change_in_the_work_function_eV": -0.55, "atoms_around_the_adatom_A": "Co 0.00 0.00 0.00; Si 1.16 -0.70 -1.77; Cu -0.28 1.65 -1.69; Cu -1.58 -0.63 -1.68; Cu 2.25 1.53 -1.62; Cu -0.22 -2.77 -1.62; Cu -2.77 1.56 -1.64; Cu 1.02 0.82 -3.74; Cu -0.22 -1.34 -3.74; Cu 3.60 -0.64 -1.68; Cu 2.33 -2.84 -1.68; Cu -1.49 0.83 -3.78"}, "saddle of the hop": {"energy_over_the_lowest_site_eV": 0.29, "place": "0.2 Å from a bridge", "nearest_neighbours_A": "2 Cu at 2.32, 1 Cu at 2.56", "height_over_the_clean_slab's_outermost_atom_A": 1.82, "most_displaced_atom_of_the_slab": "Cu, by 0.11 Å", "adatom's_Bader_charge_e": 0.25, "adatom's_Hirshfeld_moment_muB": 2.13, "cell's_moment_muB": 2.18, "change_in_the_work_function_eV": -0.6, "adatom's_rough_share_of_the_motion_along_the_path": 0.87, "atoms_around_the_adatom_A": "Co 0.00 0.00 0.00; Cu -0.46 -1.28 -1.89; Cu 0.88 1.04 -1.88; Cu -1.64 0.95 -1.72; Si 2.07 -1.20 -1.78; Si -2.96 -1.22 -1.84; Si -0.42 3.17 -1.84; Cu 0.84 -3.41 -1.82; Cu 3.38 0.98 -1.82; Cu -0.41 0.24 -3.93"}, "other site 1": {"energy_over_the_lowest_site_eV": 0.267, "place": "an hcp hollow (above an atom of the second layer)", "nearest_neighbours_A": "3 Cu at 2.38", "height_over_the_clean_slab's_outermost_atom_A": 1.86, "most_displaced_atom_of_the_slab": "Cu, by 0.03 Å", "adatom's_Bader_charge_e": 0.25, "adatom's_Hirshfeld_moment_muB": 2.13, "cell's_moment_muB": 2.19, "change_in_the_work_function_eV": -0.62, "atoms_around_the_adatom_A": "Co 0.00 0.00 0.00; Cu -1.29 0.74 -1.86; Cu 1.29 0.74 -1.86; Cu 0.00 -1.49 -1.86; Si 0.00 2.92 -1.87; Si -2.53 -1.46 -1.87; Si 2.53 -1.46 -1.87; Cu 0.00 0.00 -3.97"}}, "in_the_other_searches": {"PBEsol": {"lowest site": {"place": "a bridge", "nearest_neighbours_A": "1 Si at 2.11, 1 Cu at 2.27, 1 Cu at 2.53, 1 Cu at 2.55", "size_of_the_adatom's_moment_muB": 1.48}, "saddle of the easiest hop": {"place": "0.3 Å from an hcp hollow (above an atom of the second layer)", "nearest_neighbours_A": "2 Cu at 2.30, 1 Cu at 2.44", "size_of_the_adatom's_moment_muB": 2.06}}, "RPBE": {"lowest site": {"place": "a bridge", "nearest_neighbours_A": "1 Si at 2.16, 1 Cu at 2.35, 1 Cu at 2.60, 1 Cu at 2.61", "size_of_the_adatom's_moment_muB": 1.66}, "saddle of the easiest hop": {"place": "0.2 Å from a bridge", "nearest_neighbours_A": "2 Cu at 2.38, 1 Cu at 2.61", "size_of_the_adatom's_moment_muB": 2.12}}}, "clean_surface": {"work_function_eV": {"r²SCAN+rVV10": 4.91, "PBEsol": 4.9, "RPBE": 4.6}, "top_layer's_d_band_centre_from_the_Fermi_level_eV": {"r²SCAN+rVV10": {"Cu": -2.83}}}, "free_atom": {"moment_muB": {"r²SCAN+rVV10": 3.0, "PBEsol": 3.0, "RPBE": 3.0}}, "run_times": ["r²SCAN+rVV10 relaxation of a bulk metal in the DFT code (1 atoms): 8 s on 8 vCPUs (AMD EPYC).", "r²SCAN+rVV10 relaxation of a clean slab (64 atoms): 401 s on 16 vCPUs (AMD EPYC).", "search for sites and paths on the learned potential PET-OMat-S v1.0.0 (65 atoms): 142 s on 8 vCPUs (Intel Xeon).", "r²SCAN+rVV10 single points that steer the search in the DFT code, 7 runs (65 atoms): 206 to 958 s each on 16 vCPUs (AMD EPYC, AMD EPYC 9755, Intel Xeon).", "search for sites and paths on the learned potential PET-OMat-S v1.0.0, corrected to the DFT points so far, 11 runs (65 atoms): 64 to 368 s each on 8 vCPUs (AMD EPYC, Intel Xeon).", "r²SCAN+rVV10 points that settle a minimum, and its search for lower states, in the DFT code, 2 runs (65 atoms): 589 to 839 s each on 16 vCPUs (Intel Xeon, Intel Xeon 6975P-C).", "r²SCAN+rVV10 points that settle a saddle, and its search for lower states, in the DFT code (65 atoms): 1,058 s on 16 vCPUs (Intel Xeon).", "r²SCAN+rVV10 single point of a clean slab, with the search for lower states, in the DFT code (64 atoms): 590 s on 16 vCPUs (AMD EPYC).", "r²SCAN+rVV10 states of a free atom in the DFT code (1 atoms): 152 s on 8 vCPUs (AMD EPYC).", "r²SCAN+rVV10 single points for the adatom's vibrations in the DFT code, 2 runs (65 atoms): 1,222 to 2,179 s each on 16 vCPUs (Intel Xeon, Intel Xeon 6975P-C).", "PBEsol relaxation of a bulk metal in the DFT code (1 atoms): 7 s on 8 vCPUs (AMD EPYC).", "PBEsol relaxation of a clean slab, 2 runs (64 atoms): 18 to 155 s each on 16 vCPUs (AMD EPYC).", "PBEsol single point of a clean slab, with the search for lower states, in the DFT code (64 atoms): 129 s on 16 vCPUs (AMD EPYC).", "PBEsol states of a free atom in the DFT code (1 atoms): 26 s on 8 vCPUs (AMD EPYC).", "PBEsol points that settle a minimum, and its search for lower states, in the DFT code, 4 runs (65 atoms): 253 to 1,023 s each on 16 vCPUs (AMD EPYC, Intel Xeon, Intel Xeon 6975P-C, Intel Xeon Platinum 8488C).", "PBEsol points that settle a saddle, and its search for lower states, in the DFT code, 3 runs (65 atoms): 433 to 504 s each on 16 vCPUs (AMD EPYC 9755, Intel Xeon, Intel Xeon 6975P-C).", "PBEsol single points that steer the search in the DFT code, 4 runs (65 atoms): 114 to 247 s each on 16 vCPUs (AMD EPYC, AMD EPYC 9755, Intel Xeon, Intel Xeon Platinum 8488C).", "RPBE relaxation of a bulk metal in the DFT code (1 atoms): 6 s on 8 vCPUs (AMD EPYC).", "RPBE relaxation of a clean slab, 2 runs (64 atoms): 25 to 197 s each on 16 vCPUs (AMD EPYC).", "RPBE single point of a clean slab, with the search for lower states, in the DFT code (64 atoms): 148 s on 16 vCPUs (AMD EPYC).", "RPBE states of a free atom in the DFT code (1 atoms): 30 s on 8 vCPUs (AMD EPYC).", "RPBE points that settle a minimum, and its search for lower states, in the DFT code, 3 runs (65 atoms): 228 to 522 s each on 16 vCPUs (AMD EPYC, Intel Xeon 6975P-C).", "RPBE points that settle a saddle, and its search for lower states, in the DFT code, 2 runs (65 atoms): 447 to 585 s each on 16 vCPUs (AMD EPYC, Intel Xeon 6975P-C).", "RPBE single points that steer the search in the DFT code, 7 runs (65 atoms): 127 to 435 s each on 16 vCPUs (AMD EPYC, Intel Xeon, Intel Xeon 6975P-C, Intel Xeon Platinum 8375C)."]}